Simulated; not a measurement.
{"formula": "Rb2ReO2F4", "space_group": "Cmc2_1", "property": "refractive index and optical absorption", "method": {"name": "r²SCAN by independent particles, moved to HSE06's gap, without excitons, local fields, phonons or spin–orbit coupling", "program": "dft", "known_error": "We have no test on magnets, and in our tests on 54 other crystals with direct gaps over 1.2 eV, it missed the refractive index measured below the gap by 3% on average."}, "notes": ["Spin–orbit coupling, which is left out, may change the gap and this spectrum.", "The onsets share the error of HSE06's gap. In our one test on a magnet of a 4d or 5d metal HSE06's gap was about 2 eV wider than the measured one, and in 44 magnetic insulators of 3d metals it missed by 0.7 eV on average.", "Coordinates of k are in the reciprocal axes of the conventional cell.", "The remaining notes are on the crystal's structure and ground state.", "The magnetic orders were compared without spin–orbit coupling, which is strong on Re, and can change which is lowest.", "r²SCAN can choose the wrong magnetic order, or give one to a crystal that really has none."], "caution": "Some of these results are doubtful; see the notes after them.", "values": {"refractive_index_at_long_wavelengths": 1.67, "electronic_permittivity": 2.79, "refractive_index_at_589_nm": 1.73, "refractive_index_at_589_nm_by_polarisation": {"along a": 1.93, "along b": 1.58, "along c": 1.65}, "birefringence_at_long_wavelengths": 0.239, "birefringence_at_589_nm": 0.345, "abbe_number": null, "onset_of_direct_absorption_at_1_per_μm_eV": 2.37, "onset_above_band_gap_eV": 0.0, "onset_of_direct_absorption_at_10_per_μm_eV": 6.02, "direct_absorption_at_589_nm_per_μm": 0, "efficiency_of_an_ideal_solar_cell_0.5_μm_thick_by_direct_absorption_percent": 6.2}, "structure": {"cell": {"a": 5.979, "b": 14.288, "c": 7.069}, "sites": [["Rb", "4a", 0, 0.0504, -0.008], ["Rb", "4a", 0, 0.2721, 0.5], ["Re", "4a", 0, 0.3848, 0.9736], ["O", "8b", 0.2366, 0.3864, 0.8319], ["F", "4a", 0, 0.2473, 0.9753], ["F", "4a", 0, 0.4817, 0.5098], ["F", "8b", 0.2129, 0.3749, 0.1955]], "relaxed_in": "r²SCAN", "starting_structure": "a guess, made by putting other elements into another crystal's structure, and relaxing or resizing it with learned potentials"}, "ground_state": {"method": "r²SCAN", "program": "dft", "energy_above_hull_meV_per_atom": 0, "magnetic_order": "antiferromagnetic", "kind_of_order_is_decided_in_this_method": false}, "notes_on_the_results": {"notes": ["Every transition is moved up by 1.32 eV, which makes the least direct gap 2.37 eV, as in HSE06. That is also its band gap.", "The transition across r²SCAN's least direct gap, at the zone-boundary point k = (0.5, 0.5, 0), is weak: its Kane energy 2|p|²/m is 0.02 eV, as a mean over polarisations (0.05 along a, 0.00 along b and 0.00 along c). No transition at that point up to 3.0 eV higher has a mean Kane energy of 1 eV.", "Some polarisation reaches 1 per μm at 2.37 eV, but from 2.54 to 2.75 eV none does, and only at 2.83 eV do they all. By axis, it is first reached at 2.37 eV along a, 2.75 eV along b and 2.76 eV along c. In between, the strongest absorption falls back to 0.00 per μm, at 2.64 eV.", "Up to 9 eV, the mean ε₂, smoothed by 0.1 eV, has peaks of 4.4 at 6.4 eV and 2.6 at 7.3 eV.", "The mean index doesn't rise from 656 nm to 486, where it is 1.71 and 1.61, so it has no Abbe number.", "Sunlight (AM1.5G) offers 8.0 mA/cm² above the band gap of 2.37 eV, of which a film 500 nm thick on a mirror, with no reflection at its front, absorbs 3.3. With only the radiative loss of a perfect absorber with that gap, a film's efficiency would be 6.2%. That is as uncertain as the absorption near the edge.", "The shift exceeds the gap that it corrects, so the strength of the absorption near the edge is uncertain. Where that absorption is strong, the index is uncertain too, even at long wavelengths. In a magnet one shift for all transitions is crude, and those within an ion's own shell, which colour many such crystals, are missing. If p, d or f levels of Re form a band edge, spin–orbit coupling mixes them, which can brighten a weak or forbidden transition, though not one that parity forbids, and can shrink the spread between polarisations.", "A weaker band lies below the main absorption, and the onset at 1 per μm may be either's.", "The remaining notes are on the crystal's structure and ground state.", "The magnetic order is undecided, since the lowest states are too close to rank with confidence.", "The gap depends on the order: in r²SCAN and on the same k-points, another state, with a net moment of 1.0 μB per formula unit, has a gap that is 0.13 eV narrower.", "Without a U, the gap in r²SCAN of a compound with moments on an open d shell can be several times too narrow."]}, "run_times": {"this_property": ["HSE06 single point with band energies (18 atoms, 36 k-points, bands at 3 k-points, spin-polarised): 2.5 min on 16 vCPUs (Intel Xeon).", "r²SCAN single point with independent-particle optics (18 atoms, 160 k-points, 80-point k-mesh for the optics, 145 bands, k·p interpolation between the k-points, spin-polarised): 43 s on 16 vCPUs (AMD EPYC).", "r²SCAN single point with independent-particle optics (18 atoms, 160 k-points, 1 k-point for the optics, 35 empty bands, spin-polarised): 44 s on 16 vCPUs (AMD EPYC).", "Together these used 63 vCPU-minutes."]}}